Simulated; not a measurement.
{"formula": "La2MgTiO6", "space_group": "P2_1/c", "property": "refractive index and optical absorption", "method": {"name": "r²SCAN by independent particles, moved to HSE06's gap, without excitons, local fields, phonons or spin–orbit coupling", "program": "dft", "known_error": "In our tests on 54 crystals with direct gaps over 1.2 eV, it missed the refractive index measured below the gap by 3% on average, while Abbe numbers were about a quarter too high, and absorption near the edge was often only half the measured."}, "notes": ["r²SCAN misplaces the f levels of La, so the transitions from or to them are unreliable.", "The onsets share the error of HSE06's gap. In our tests on 35 oxides of early transition metals to which it gave over 4 eV, HSE06's gap was always wider than the measured one, mostly an edge of absorption, by 1.0 eV on average.", "The remaining notes are on the crystal's structure and ground state.", "In a wide-gap oxide of Ti, V, Nb, Ta, Mo or W, the gap in r²SCAN is typically 0 to 15% below the measured edge of absorption, by our tests."], "structure": {"cell": {"a": 5.558, "b": 5.588, "c": 9.624, "beta": 125.19}, "sites": [["La", "4e", 0.2562, 0.0323, 0.7495], ["Mg", "2a", 0, 0, 0], ["Ti", "2d", 0.5, 0, 0.5], ["O", "4e", 0.1795, 0.0172, 0.257], ["O", "4e", 0.2632, 0.7084, 0.0403], ["O", "4e", 0.3342, 0.221, 0.042]], "relaxed_in": "r²SCAN", "starting_structure": "a measured one from the Crystallography Open Database"}, "values": {"refractive_index_at_long_wavelengths": 2.11, "electronic_permittivity": 4.45, "refractive_index_at_589_nm": 2.16, "refractive_index_at_589_nm_by_polarisation": {"nearly perpendicular to the ab plane": 2.15, "along b": 2.15, "at 9° from a": 2.17}, "birefringence_at_long_wavelengths": 0.026, "birefringence_at_589_nm": 0.028, "abbe_number": 33, "onset_of_direct_absorption_at_1_per_μm_eV": 5.09, "onset_above_band_gap_eV": 0.15, "onset_of_direct_absorption_at_10_per_μm_eV": 5.26, "direct_absorption_at_589_nm_per_μm": 0, "efficiency_of_an_ideal_solar_cell_0.5_μm_thick_by_direct_absorption_percent": 0.0}, "ground_state": {"method": "r²SCAN", "program": "dft", "energy_above_hull_meV_per_atom": 0, "magnetic_order": "none"}, "notes_on_the_results": {"notes": ["Every transition is moved up by 1.26 eV, which makes the least direct gap 4.94 eV, as in HSE06. That is also its band gap.", "The transition across r²SCAN's least direct gap, at Γ, is weak: its Kane energy 2|p|²/m is 0.08 eV, as a mean over polarisations. The first transition at that point whose mean Kane energy is 1 eV or more lies 1.33 eV higher.", "Some polarisation reaches 1 per μm at 5.05 eV, and at 5.19 eV all of them do, a spread of 0.15 eV.", "Up to 12 eV, the mean ε₂, smoothed, has peaks of 4.1 at 5.6 eV, 6.9 at 9.3 eV and 6.5 at 10.7 eV."]}, "run_times": {"this_property": ["HSE06 single point with band energies (20 atoms, 24 k-points, bands at 3 k-points): 87 s on 16 vCPUs (AMD EPYC).", "r²SCAN single point with independent-particle optics, 2 runs (20 atoms, 72 k-points): 46 s (1 k-point for the optics, 91 empty bands) and 18 min (114 empty bands) on 4 vCPUs (Intel Xeon).", "Together these used 99 vCPU-minutes."]}}